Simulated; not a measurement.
{"material": "I4/mmm HfH₂(101) on P6₃/mmc Zn(0001)", "family": "joints between two conductors", "design": {"substrate": "Zn", "film": "HfH2", "fit": 1}, "method": "One abrupt interface between two stoichiometric slabs in vacuum, at 0 K, with the film strained to the substrate. Indices are on the axes of each space group's standard setting. Each crystal was relaxed beforehand in r²SCAN+rVV10 in VASP. The learned potential PET-MAD ranked its faces and endings, and with D3 chose the arrangement, and but for magnetic metals and some other magnets set the film's thinning and inner displacements and each slab's far face, which DFT holds as they are. r²SCAN+rVV10 in our DFT code (PAW, 480 eV, dipole correction) relaxed up to 6 Å on each side of the interface, and the same atoms of each slab alone, for up to three pairs of endings. The values are those of the pair with the highest work of separation less the cost of its two cuts, which is the potential's less what the bare slabs gain in DFT.", "check_against_measurements": {"summary": "The works were compared with published values for 30 pairs. The 6 pairs of solid elements, whose values rest on estimated surface energies, were 0.27 J/m² off (root mean square), but the 24 of a metal on a carbide, nitride or boride, mostly measured as liquid drops and then raised by 28% (the median by which the solid metals' calculated surface energies exceed their liquids' measured surface tensions), were 1.3 J/m² too high on average, and their differences hardly beat predicting none (1.15 against 1.26 J/m²). The work functions of 41 faces, nearly all of elements, were 0.31 eV off, and 0.11 eV too low on average. Works between other compounds, and the distance, are unchecked. About a fifth of the library was added after this comparison: most of its magnets, ordered alloys and semimetals, every crystal of over 24 atoms, and those with Pr, Nd or a noble gas.", "properties": {"work of separation": {"bar": "missed, with an error in a change of 1.18 J/m², against a bar of 0.45 and 1.44 for predicting no change", "least_change_taken_as_resolved": "1.45 J/m²"}, "contact potential": {"bar": "missed, with an error in a change of 0.41 eV, against a bar of 0.30 and 0.82 for predicting no change", "least_change_taken_as_resolved": "0.45 eV"}}}, "warnings": ["Nothing tests how far the two crystals would react in time, or whether this interface could be grown. Other faces, endings or oxygen contents can give very different values."], "substrate": {"formula": "Zn", "space_group": "P6_3/mmc", "lattice_lengths_A": [2.628, 2.628, 4.727], "face": "(0001)", "cells_in_the_ending": 1, "outer_planes_before_relaxing": "Zn, Zn at 2.4 Å", "bare_work_function_eV": 4.25}, "film": {"formula": "HfH2", "space_group": "I4/mmm", "lattice_lengths_A": [3.45, 3.45, 4.309], "face": "(101)", "cells_in_the_ending": 1, "outer_planes_before_relaxing": "H, Hf at 0.7 Å, H at 1.3 Å, H at 2.7 Å", "on_the_relaxed_bare_face": "each element's outermost atom lies at a depth of 0.0 Å for H and 0.9 Å for Hf", "note": "The lattice lengths are the unstrained crystal's, and the bare levels the strained film's.", "bare_work_function_eV": 3.83}, "fit": "9 cells of HfH₂(101) on 14 of Zn(0001), with [1-5-1] along [01-10], in 83.7 Å² and 178 atoms; the film is strained by +0.7% and −3.0% in the plane and +1.4% along its normal", "values": {"work_of_separation_J_per_m2": 1.48, "shortest_distance_across_A": 1.99, "contact_potential_eV": -0.43}, "standard_errors": {}, "definitions": {"work_of_separation_J_per_m2": "The energy to part the interface into two relaxed slabs, with the film still strained.", "shortest_distance_across_A": "The shortest distance between an atom of the substrate and one of the film.", "contact_potential_eV": "The film's work function less the substrate's, on the bare faces that join."}, "search": ["the learned potential PET-MAD, with D3's dispersion, relaxed 32 placings, and has a work of separation of 1.90 J/m² for this one", "Zn ends, before relaxing and in one cell of its face, in Zn, Zn at 2.4 Å", "HfH₂ ends, before relaxing and in one cell of its face, in H, Hf at 0.7 Å, H at 1.3 Å, H at 2.7 Å"], "other_endings": [], "bonding": "shortest distance across 1.99 Å (H–Zn, the film's atom first); contacts within 1.17 times their covalent radii and 0.7 Å of both atoms' shortest: Hf–Zn 16.7 per nm² at 2.83–3.24 Å", "structure": {"cell_A": [[-7.883, -4.551, 0.0], [2.628, -9.103, 0.0], [0.0, 0.0, 34.56]], "symbols": "Zn Zn Zn Zn Zn Zn Zn Zn Zn Zn Zn Zn Zn Zn Zn Zn Zn Zn Zn Zn Zn Zn Zn Zn Zn Zn Zn Zn Zn Zn Zn Zn Zn Zn Zn Zn Zn Zn Zn Zn Zn Zn Zn Zn Zn Zn Zn Zn Zn Zn Zn Zn Zn Zn Zn Zn Zn Zn Zn Zn Zn Zn Zn Zn Zn Zn Zn Zn Zn Zn H Hf H H Hf H H Hf H H Hf H H Hf H H Hf H H Hf H H Hf H H Hf H H Hf H H Hf H H Hf H H Hf H H Hf H H Hf H H Hf H H Hf H H Hf H H Hf H H Hf H H Hf H H Hf H H Hf H H Hf H H Hf H H Hf H H Hf H H Hf H H Hf H H Hf H H Hf H H Hf H H Hf H H Hf H H Hf H H Hf H", "substrate_atoms": 70, "positions_from_the_learned_potential_A": [[-2.64, -10.62, 6.8], [-3.95, -9.86, 9.18], [-2.63, -10.62, 11.48], [-3.93, -9.9, 13.92], [-2.62, -10.81, 16.23], [-3.95, -8.34, 6.8], [-5.26, -7.59, 9.18], [-3.94, -8.34, 11.48], [-5.23, -7.65, 13.72], [-3.83, -8.39, 16.18], [-5.26, -6.07, 6.8], [-6.57, -5.31, 9.18], [-5.26, -6.07, 11.48], [-6.6, -5.3, 13.64], [-5.23, -6.03, 15.73], [-1.32, -8.34, 6.8], [-2.63, -7.59, 9.18], [-1.31, -8.34, 11.48], [-2.62, -7.66, 13.68], [-1.31, -8.28, 16.09], [-2.64, -6.07, 6.8], [-3.95, -5.31, 9.18], [-2.63, -6.07, 11.48], [-3.93, -5.33, 13.59], [-2.67, -6.08, 15.72], [-3.95, -3.79, 6.8], [-2.63, -12.14, 9.18], [-3.94, -3.79, 11.48], [-2.65, -12.12, 13.69], [-3.9, -3.82, 15.71], [1.31, -8.34, 6.8], [-0.0, -7.59, 9.18], [1.31, -8.34, 11.48], [-0.02, -7.58, 13.78], [1.28, -8.34, 16.1], [-0.01, -6.07, 6.8], [-1.32, -5.31, 9.18], [-0.0, -6.07, 11.48], [-1.27, -5.28, 13.71], [-0.09, -5.92, 16.11], [-1.32, -3.79, 6.8], [-2.63, -3.04, 9.18], [-1.31, -3.79, 11.48], [-2.58, -2.99, 13.66], [-1.33, -3.72, 15.93], [-0.01, -10.62, 6.8], [-1.32, -9.86, 9.18], [-0.0, -10.62, 11.48], [-1.31, -9.88, 13.84], [-0.03, -10.61, 16.2], [-5.26, -10.62, 6.8], [1.31, -5.31, 9.18], [-5.26, -10.62, 11.48], [1.33, -5.3, 13.9], [-5.31, -10.65, 16.3], [-6.58, -8.34, 6.8], [-0.0, -3.04, 9.18], [-6.57, -8.34, 11.48], [0.06, -3.01, 13.79], [-6.44, -8.26, 16.25], [-0.01, -1.52, 6.8], [1.31, -9.86, 9.18], [-0.0, -1.52, 11.48], [1.3, -9.85, 13.8], [0.04, -1.52, 16.09], [-3.95, -12.9, 6.8], [-5.26, -12.14, 9.18], [-3.94, -12.9, 11.48], [-5.3, -12.12, 13.77], [-6.6, -3.84, 15.89], [-0.66, -8.39, 27.76], [0.76, -9.6, 26.93], [-1.87, -7.29, 26.22], [0.94, -9.74, 24.9], [-1.7, -7.42, 24.14], [-0.26, -8.65, 23.45], [-1.55, -7.52, 22.12], [-0.11, -8.75, 21.43], [-1.31, -0.86, 20.72], [-0.0, -8.81, 19.41], [-1.79, -9.53, 18.66], [-1.21, -7.73, 18.12], [-1.54, -5.36, 27.76], [-0.12, -6.57, 26.93], [-2.75, -4.26, 26.22], [0.07, -6.7, 24.9], [-2.58, -4.39, 24.14], [-1.14, -5.61, 23.45], [-2.44, -4.5, 22.11], [-1.0, -5.71, 21.4], [0.45, -6.92, 20.7], [-0.9, -5.8, 19.37], [-2.67, -6.52, 18.53], [-2.1, -4.68, 18.05], [1.68, -5.86, 27.76], [-4.79, -11.62, 26.93], [0.46, -4.76, 26.22], [-4.6, -11.76, 24.9], [0.63, -4.9, 24.14], [-5.81, -10.67, 23.45], [0.77, -5.0, 22.12], [-5.66, -10.78, 21.44], [-4.22, -11.98, 20.7], [-5.55, -10.86, 19.44], [0.56, -7.0, 18.63], [1.11, -5.17, 18.23], [-2.41, -2.32, 27.76], [-1.0, -3.53, 26.93], [-1.0, -10.33, 26.22], [-0.81, -3.67, 24.9], [-0.83, -10.46, 24.14], [-2.01, -2.58, 23.45], [-0.68, -10.56, 22.12], [-1.88, -2.69, 21.41], [-0.44, -3.89, 20.68], [-1.76, -2.76, 19.37], [-3.53, -3.45, 18.52], [-0.32, -10.7, 18.16], [0.8, -2.83, 27.76], [-5.67, -8.59, 26.93], [-0.41, -1.73, 26.22], [-5.48, -8.73, 24.9], [-0.24, -1.86, 24.14], [-6.68, -7.64, 23.45], [-0.11, -1.96, 22.12], [-6.55, -7.73, 21.42], [-5.11, -8.94, 20.75], [-6.46, -7.77, 19.4], [-0.34, -3.98, 18.6], [0.18, -2.12, 18.12], [-3.87, -7.89, 27.76], [-2.45, -9.09, 26.93], [-5.09, -6.79, 26.22], [-2.27, -9.23, 24.9], [-4.92, -6.92, 24.14], [-3.47, -8.14, 23.45], [-4.77, -7.01, 22.11], [-3.32, -8.23, 21.43], [-1.89, -9.45, 20.71], [-3.21, -8.3, 19.41], [-5.02, -9.01, 18.73], [-4.47, -7.22, 18.12], [2.55, -8.9, 27.76], [-6.54, -5.55, 26.93], [1.34, -7.8, 26.22], [-6.36, -5.69, 24.9], [1.51, -7.93, 24.14], [-7.56, -4.6, 23.45], [1.66, -8.04, 22.12], [-7.39, -4.71, 21.41], [-5.97, -5.92, 20.64], [-7.28, -4.76, 19.37], [-1.19, -0.9, 18.69], [1.99, -8.21, 18.14], [-4.75, -4.85, 27.76], [-3.33, -6.06, 26.93], [-5.96, -3.75, 26.22], [-3.14, -6.2, 24.9], [-5.79, -3.88, 24.14], [-4.35, -5.11, 23.45], [-5.63, -3.99, 22.11], [-4.2, -5.21, 21.38], [-2.77, -6.42, 20.64], [-4.09, -5.28, 19.31], [-5.91, -5.96, 18.5], [-5.33, -4.13, 18.04], [-3.0, -10.92, 27.76], [-4.21, -3.03, 26.93], [-4.21, -9.82, 26.22], [-4.02, -3.16, 24.9], [-4.04, -9.95, 24.14], [-2.6, -11.18, 23.45], [-3.88, -10.06, 22.12], [-2.44, -11.28, 21.41], [-3.64, -3.4, 20.64], [-2.32, -11.37, 19.39], [-4.11, -12.02, 18.62], [-3.58, -10.19, 18.23]], "relaxed_positions_A": [[-2.64, -10.62, 6.8], [-3.95, -9.86, 9.18], [-2.63, -10.62, 11.48], [-3.94, -9.9, 13.84], [-2.59, -10.82, 16.22], [-3.95, -8.34, 6.8], [-5.26, -7.59, 9.18], [-3.94, -8.34, 11.48], [-5.25, -7.64, 13.73], [-3.82, -8.39, 16.16], [-5.26, -6.07, 6.8], [-6.57, -5.31, 9.18], [-5.26, -6.07, 11.48], [-6.61, -5.29, 13.65], [-5.2, -6.07, 15.78], [-1.32, -8.34, 6.8], [-2.63, -7.59, 9.18], [-1.31, -8.34, 11.48], [-2.65, -7.66, 13.67], [-1.31, -8.31, 16.05], [-2.64, -6.07, 6.8], [-3.95, -5.31, 9.18], [-2.63, -6.07, 11.48], [-3.95, -5.33, 13.61], [-2.64, -6.08, 15.72], [-3.95, -3.79, 6.8], [-2.63, -12.14, 9.18], [-3.94, -3.79, 11.48], [-2.65, -12.12, 13.71], [-3.9, -3.86, 15.74], [1.31, -8.34, 6.8], [-0.0, -7.59, 9.18], [1.31, -8.34, 11.48], [-0.04, -7.57, 13.76], [1.26, -8.34, 16.06], [-0.01, -6.07, 6.8], [-1.32, -5.31, 9.18], [0.0, -6.07, 11.48], [-1.28, -5.28, 13.71], [-0.11, -5.95, 16.1], [-1.32, -3.79, 6.8], [-2.63, -3.04, 9.18], [-1.31, -3.79, 11.48], [-2.6, -2.99, 13.66], [-1.33, -3.72, 15.92], [-0.01, -10.62, 6.8], [-1.32, -9.86, 9.18], [0.0, -10.62, 11.48], [-1.31, -9.89, 13.78], [-0.01, -10.64, 16.15], [-5.26, -10.62, 6.8], [1.31, -5.31, 9.18], [-5.26, -10.62, 11.48], [1.33, -5.31, 13.85], [-5.3, -10.67, 16.28], [-6.58, -8.34, 6.8], [-0.0, -3.04, 9.18], [-6.57, -8.34, 11.48], [0.04, -3.0, 13.75], [-6.47, -8.27, 16.22], [-0.01, -1.52, 6.8], [1.31, -9.86, 9.18], [0.0, -1.52, 11.48], [1.29, -9.84, 13.72], [0.03, -1.5, 16.04], [-3.95, -12.9, 6.8], [-5.26, -12.14, 9.18], [-3.94, -12.9, 11.48], [-5.3, -12.11, 13.78], [-6.57, -3.86, 15.93], [-0.69, -8.38, 27.79], [0.73, -9.58, 26.96], [-1.9, -7.28, 26.25], [0.91, -9.72, 24.93], [-1.73, -7.41, 24.18], [-0.29, -8.63, 23.48], [-1.56, -7.53, 22.14], [-0.1, -8.76, 21.44], [-1.3, -0.87, 20.73], [-0.01, -8.81, 19.41], [-1.8, -9.53, 18.68], [-1.22, -7.74, 18.09], [-1.57, -5.34, 27.79], [-0.15, -6.55, 26.96], [-2.78, -4.24, 26.25], [0.04, -6.69, 24.93], [-2.61, -4.37, 24.18], [-1.17, -5.6, 23.48], [-2.44, -4.5, 22.14], [-0.99, -5.73, 21.41], [0.45, -6.93, 20.72], [-0.9, -5.79, 19.39], [-2.68, -6.53, 18.55], [-2.1, -4.66, 18.07], [1.65, -5.85, 27.79], [-4.82, -11.6, 26.96], [0.43, -4.75, 26.25], [-4.64, -11.74, 24.93], [0.6, -4.88, 24.18], [-5.84, -10.65, 23.48], [0.77, -5.0, 22.14], [-5.65, -10.79, 21.45], [-4.22, -11.99, 20.73], [-5.56, -10.84, 19.46], [0.56, -7.01, 18.64], [1.11, -5.18, 18.21], [-2.44, -2.31, 27.79], [-1.03, -3.51, 26.96], [-1.03, -10.31, 26.25], [-0.84, -3.65, 24.93], [-0.86, -10.44, 24.18], [-2.04, -2.56, 23.48], [-0.68, -10.57, 22.14], [-1.87, -2.7, 21.41], [-0.43, -3.9, 20.7], [-1.75, -2.75, 19.38], [-3.52, -3.43, 18.58], [-0.33, -10.68, 18.11], [0.77, -2.81, 27.79], [-5.7, -8.57, 26.96], [-0.44, -1.71, 26.25], [-5.51, -8.71, 24.93], [-0.28, -1.84, 24.18], [-6.71, -7.62, 23.48], [-0.12, -1.97, 22.14], [-6.55, -7.75, 21.43], [-5.1, -8.95, 20.75], [-6.46, -7.77, 19.42], [-0.31, -3.98, 18.61], [0.18, -2.11, 18.08], [-3.9, -7.87, 27.79], [-2.49, -9.08, 26.96], [-5.12, -6.77, 26.25], [-2.3, -9.21, 24.93], [-4.95, -6.9, 24.18], [-3.5, -8.12, 23.48], [-4.78, -7.02, 22.14], [-3.31, -8.24, 21.44], [-1.89, -9.46, 20.74], [-3.23, -8.29, 19.42], [-5.03, -9.01, 18.69], [-4.49, -7.19, 18.12], [2.52, -8.88, 27.79], [-6.57, -5.54, 26.96], [1.31, -7.78, 26.25], [-6.39, -5.67, 24.93], [1.48, -7.91, 24.18], [-7.59, -4.58, 23.48], [1.66, -8.05, 22.15], [-7.39, -4.73, 21.43], [-5.97, -5.92, 20.68], [-7.3, -4.74, 19.4], [-1.2, -0.9, 18.68], [1.98, -8.2, 18.12], [-4.78, -4.84, 27.79], [-3.36, -6.04, 26.96], [-5.99, -3.74, 26.25], [-3.18, -6.18, 24.93], [-5.82, -3.87, 24.18], [-4.38, -5.09, 23.48], [-5.64, -4.0, 22.14], [-4.2, -5.23, 21.4], [-2.76, -6.43, 20.67], [-4.1, -5.27, 19.34], [-5.92, -5.96, 18.56], [-5.33, -4.12, 18.09], [-3.03, -10.9, 27.79], [-4.24, -3.01, 26.96], [-4.24, -9.8, 26.25], [-4.05, -3.15, 24.93], [-4.07, -9.94, 24.18], [-2.63, -11.16, 23.48], [-3.89, -10.06, 22.15], [-2.43, -11.3, 21.43], [-3.64, -3.41, 20.68], [-2.33, -11.36, 19.42], [-4.12, -12.0, 18.65], [-3.57, -10.18, 18.21]], "largest_force_eV_per_A": 0.028}, "run_times": ["structure search with the learned potential PET-MAD and D3 (178 atoms): 159 s on 16 vCPUs (Intel Xeon).", "r²SCAN+rVV10 relaxation of a slab in our DFT code, 3 runs (70 to 178 atoms): 37 to 722 s each on 16 vCPUs (Intel Xeon).", "r²SCAN+rVV10 single point of a slab in our DFT code, 3 runs (70 to 178 atoms): 101 to 429 s each on 16 vCPUs (Intel Xeon)."]}